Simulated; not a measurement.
{"formula": "Fe6O7F5", "space_group": "C2", "property": "band gap", "method": {"name": "HSE06, without phonons or spin–orbit coupling", "program": "dft", "known_error": "In our tests on 44 magnetic insulators of 3d metals, HSE06 missed the measured gap, mostly an edge of absorption, by 0.7 eV on average, and was usually too wide."}, "notes": ["The least direct gap is taken within one spin.", "HSE06's band edges were sought on its k-mesh, at points where the ground state's bands lie at or near their edges, and where its own levels pointed to a narrower gap. So a place that symmetry doesn't fix is usually taken from those bands, and is only rough.", "Coordinates of k are in the reciprocal axes of the conventional cell.", "The remaining notes are on the crystal's structure and ground state.", "r²SCAN+U can choose the wrong magnetic order, or give one to a crystal that really has none."], "caution": "The crystal's structure or ground state is in some doubt; see the notes after the results.", "values": {"band_gap_eV": 1.79, "gap_type": "between opposite spins", "valence_top_at": "zone-boundary point k = (0.5, 0.5, 0)", "conduction_bottom_at": "near k = (0.02, 0.38, −0.5)", "least_direct_gap_eV": 2.16, "least_direct_gap_at": "zone-boundary point k = (0.5, 0.5, −0.5)", "sizes_of_the_largest_moments_within_atomic_spheres_μB": {"Fe": 3.95, "O": 0.11, "F": 0.11}}, "structure": {"cell": {"a": 6.88, "b": 6.4, "c": 8.923, "beta": 90.33}, "sites": [["Fe", "2a", 0, 0, 0], ["Fe", "2b", 0, 0.5313, 0.5], ["Fe", "4c", 0.0104, 0.0344, 0.3277], ["Fe", "4c", 0.0409, 0.5386, 0.8255], ["O", "2a", 0, 0.7108, 0], ["O", "4c", 0.0046, 0.3393, 0.6565], ["O", "4c", 0.0057, 0.7272, 0.6548], ["O", "4c", 0.1863, 0.0287, 0.1659], ["F", "2a", 0, 0.3225, 0], ["F", "4c", 0.1932, 0.0335, 0.5026], ["F", "4c", 0.1986, 0.0266, 0.832]], "relaxed_in": "r²SCAN+U (U = 2.5 eV on Fe)", "starting_structure": "a calculated one from the Materials Project"}, "ground_state": {"method": "r²SCAN+U", "program": "dft", "energy_above_hull_meV_per_atom": 51, "band_gap_eV": 0.76, "magnetic_order": "ferrimagnetic"}, "notes_on_the_results": {"notes": ["The valence top is in the majority spin, and the conduction bottom in the other.", "The remaining notes are on the crystal's structure and ground state.", "In rougher runs, whose k-points may differ, another magnetic order lies only 0.9 meV per Fe above the one that is given, and has a gap in r²SCAN+U that is about 0.5 eV wider."]}, "run_times": {"this_property": ["HSE06 single point with band energies (18 atoms, 48 k-points, bands at 7 k-points, spin-polarised): 70 s on 16 vCPUs (Intel Xeon)."]}}